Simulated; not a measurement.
{"material": "amorphous As₅₀Se₃₇Te₁₃", "family": "selector and phase-change alloys", "design": {"base": "As", "second": "Se", "second_percent": 37, "third": "Te", "third_percent": 13, "fourth": null, "fourth_percent": 0}, "nominal_atomic_percent": {"As": 50.0, "Se": 37.0, "Te": 13.0}, "method": "One cell of this glass, which learned potentials quenched from the melt and DFT then relaxed. One cell's values scatter about the glass's. The melts were cooled under a load, which was chosen to bring six trial glasses near their measured densities. So fast a quench leaves more disorder than a real glass has, and the composition may really crystallise or unmix. VASP then calculated the cells in r²SCAN+rVV10 at one k-point, without spin. A cell counts as relaxed if no force is over 0.15 eV/Å. A learned potential proposes how the ions follow a strain or a field, and directions in which it slides are pinned. That can leave one cell's modulus a fifth too high. The moduli are Voigt's averages, an upper bound. Neighbours are counted within 0.4 Å of the sum of their covalent radii but not across four-membered rings, and their means are over the atoms. The mean bond length averages each kind of bond's median. The formation energy is from the elements' crystals and molecules, whose runs had their own cutoff and k-meshes, with no correction. The electrons' responses are plain r²SCAN's. The spectrum is of independent electrons on a finer mesh, with the empty bands raised by HSE06's shift. Tauc's line is fitted where α is 100,000 to 400,000 per cm. The index is at 1550 nm, from that spectrum alone. The index leaves out the defects' absorption, below the Tauc gap or under 0.25 eV in r²SCAN. A nearly gapless cell's index can be a fifth from the others'.", "check_against_measurements": {"summary": "Against measurements on chalcogenide films and glasses, this method's mean error, and its root-mean-square error in a change, were: density 3% low and 4% (32 cases, and 1 with no value); Young's modulus 14% low and 20% (32 cases); index 7% high and 11% (18 cases); dielectric constant κ 4% high and 24% (8 cases, and 2 with no value); Tauc gap 22% low and 29% (27 cases). Over amorphous materials of all sorts, they were 1% high and 2% for 50 bond lengths, and 1% high and 13% for 53 coordination numbers. Between like materials the Tauc gap did no better than predicting no change. There were too few cases to judge dielectric constant κ. No formation energy or thermal conductivity was compared.", "properties": {"density": {"bar": "met", "least_change_taken_as_resolved": "10%"}, "Young's modulus": {"bar": "missed, with an error in a change of 20%, against a bar of 13% and 44% for predicting no change", "least_change_taken_as_resolved": "22%"}, "refractive index": {"bar": "missed, with an error in a change of 11%, against a bar of 3.5% and 22% for predicting no change", "least_change_taken_as_resolved": "13%"}, "mean bond length": {"bar": "missed, with an error in a change of 2.7% among films, against a bar of 2% and 22% for predicting no change", "least_change_taken_as_resolved": "4%"}, "mean coordination number": {"bar": "missed, with an error in a change of 13% (15% among films), against a bar of 10% and 69% for predicting no change", "least_change_taken_as_resolved": "17%"}}, "failed": {"Tauc gap, between like materials": "an error in a change of 29%, against a bar of 9% and 24% for predicting no change"}}, "atoms_in_the_cell": {"As": 50, "Se": 37, "Te": 13}, "density_g_per_cm3": 4.642, "youngs_modulus_gpa": 14.539, "mean_coordination": 2.48, "mean_bond_length_angstrom": 2.483, "formation_energy_ev_per_atom": 0.023, "static_dielectric_constant": 11.807, "refractive_index": 3.184, "tauc_gap_ev": 1.232, "bulk_modulus_gpa": 13.843, "shear_modulus_gpa": 5.487, "electronic_dielectric_constant": 9.225, "hse06_gap_between_levels_at_gamma_ev": 0.951, "failures": [], "structure_from_the_learned_potential": {"cubic_cell_side_angstrom": 14.293, "positions_angstrom": {"As": [[3.023, 7.531, 3.354], [3.78, 9.59, 9.201], [1.36, 8.63, 0.275], [8.758, 12.324, 6.59], [11.373, 0.843, 12.205], [2.363, 1.785, 10.513], [12.726, 9.639, 3.064], [9.976, 11.952, 13.601], [13.406, 4.729, 7.326], [12.222, 12.136, 6.541], [0.958, 6.458, 4.232], [11.045, 7.436, 10.193], [4.709, 9.339, 0.161], [6.399, 11.513, 6.625], [0.891, 10.364, 11.547], [7.367, 3.457, 5.607], [5.466, 1.963, 12.068], [7.107, 9.473, 7.866], [13.837, 1.4, 12.18], [11.789, 12.706, 2.121], [2.587, 3.932, 0.058], [3.919, 0.368, 2.85], [5.477, 0.28, 5.872], [6.556, 9.627, 12.758], [6.343, 0.404, 3.464], [8.606, 13.327, 8.862], [12.174, 8.358, 5.12], [9.447, 10.005, 7.207], [11.704, 7.81, 1.758], [9.743, 13.622, 1.114], [2.656, 12.856, 9.702], [7.834, 6.742, 11.835], [6.603, 4.831, 12.831], [14.014, 14.265, 4.285], [5.913, 5.78, 0.711], [9.618, 4.031, 2.888], [6.271, 13.074, 13.797], [8.563, 3.691, 10.314], [2.5, 4.793, 5.22], [0.904, 3.973, 10.265], [1.029, 4.357, 1.975], [8.646, 3.621, 13.691], [0.186, 0.832, 0.209], [2.612, 7.328, 8.791], [4.943, 11.218, 3.424], [12.156, 6.324, 3.703], [5.236, 6.666, 5.863], [7.955, 1.284, 8.096], [13.894, 1.274, 6.393], [7.412, 7.84, 6.061]], "Se": [[5.876, 7.98, 11.163], [5.106, 2.667, 5.892], [4.468, 4.049, 1.599], [7.025, 12.432, 3.229], [10.626, 6.456, 8.028], [8.271, 8.228, 13.722], [0.544, 10.794, 13.893], [1.779, 9.414, 2.549], [1.962, 0.523, 8.481], [4.044, 7.061, 14.172], [9.82, 5.961, 4.287], [10.239, 4.231, 11.947], [9.939, 2.493, 8.772], [3.341, 10.224, 11.493], [7.751, 1.612, 11.278], [0.669, 12.709, 11.067], [4.678, 6.159, 8.169], [13.113, 3.156, 9.103], [10.825, 1.275, 0.239], [11.651, 14.274, 3.919], [2.475, 1.528, 14.234], [4.502, 2.595, 9.88], [10.628, 10.854, 3.114], [11.896, 12.793, 12.426], [9.584, 5.317, 0.851], [4.947, 13.849, 11.927], [3.774, 8.539, 5.452], [8.233, 12.753, 12.222], [14.074, 3.772, 12.412], [12.317, 14.25, 7.677], [13.278, 7.264, 10.158], [2.275, 11.112, 8.006], [3.321, 13.864, 5.101], [7.242, 3.822, 3.221], [1.9, 2.971, 3.739], [14.291, 12.105, 5.323], [1.487, 4.143, 7.261]], "Te": [[13.155, 10.465, 8.439], [8.746, 1.188, 5.581], [0.262, 8.063, 6.17], [8.066, 6.282, 8.095], [10.622, 10.336, 9.539], [13.288, 2.85, 1.444], [6.205, 9.181, 2.271], [12.439, 3.195, 5.391], [3.579, 12.471, 1.51], [2.589, 6.286, 11.126], [6.549, 1.096, 0.594], [6.088, 12.518, 9.068], [13.594, 6.994, 0.144]]}}, "structure_relaxed_by_dft": {"cubic_cell_side_angstrom": 14.388, "positions_angstrom": {"As": [[3.065, 7.456, 3.288], [3.718, 9.433, 9.307], [1.393, 8.717, 0.26], [8.758, 12.484, 6.5], [11.361, 0.878, 12.378], [2.542, 1.662, 10.46], [12.859, 9.691, 2.99], [10.152, 12.064, 13.776], [13.598, 4.91, 7.153], [12.173, 12.216, 6.7], [0.975, 6.447, 4.215], [11.132, 7.487, 10.147], [4.658, 9.331, 0.061], [6.38, 11.756, 6.696], [0.81, 10.504, 11.683], [7.023, 3.524, 5.753], [5.693, 1.877, 12.545], [7.068, 9.557, 7.715], [13.847, 1.411, 12.282], [11.981, 12.881, 2.272], [2.615, 3.924, 14.332], [3.874, 0.267, 2.803], [5.232, 0.114, 5.995], [6.601, 9.791, 12.923], [6.241, 0.328, 3.702], [8.802, 13.447, 8.799], [12.334, 8.394, 5.053], [9.414, 10.106, 7.103], [11.792, 7.837, 1.734], [9.911, 13.727, 1.238], [2.768, 12.765, 9.712], [8.048, 6.869, 11.948], [6.696, 4.941, 12.798], [14.091, 0.059, 4.676], [5.919, 5.838, 0.567], [9.509, 4.048, 3.005], [6.533, 13.059, 13.916], [8.665, 3.74, 10.45], [2.562, 4.824, 5.251], [0.887, 3.892, 10.324], [1.2, 4.433, 1.95], [8.668, 3.708, 13.809], [0.085, 0.928, 0.25], [2.634, 7.205, 8.595], [4.963, 11.219, 3.357], [12.284, 6.309, 3.661], [5.339, 6.583, 5.83], [8.089, 1.353, 8.181], [13.737, 1.302, 6.82], [7.474, 7.877, 5.948]], "Se": [[6.34, 8.308, 11.038], [4.849, 2.547, 5.973], [4.631, 3.914, 1.305], [7.023, 12.493, 3.265], [10.794, 6.579, 7.922], [8.263, 8.331, 13.898], [0.553, 10.902, 14.064], [1.815, 9.397, 2.561], [2.169, 0.305, 8.411], [4.067, 7.029, 14.004], [9.983, 5.97, 4.373], [10.343, 4.26, 12.113], [10.078, 2.483, 8.97], [3.233, 10.051, 11.596], [7.9, 1.651, 11.486], [0.788, 12.85, 11.121], [4.81, 6.167, 8.177], [13.121, 3.867, 9.275], [10.927, 1.33, 0.352], [11.748, 0.021, 4.114], [2.393, 1.503, 14.273], [4.511, 2.659, 10.049], [10.814, 10.96, 3.132], [12.06, 12.945, 12.642], [9.504, 5.38, 0.989], [5.059, 13.928, 12.195], [3.883, 8.454, 5.364], [8.468, 12.992, 12.346], [14.149, 3.793, 12.466], [12.154, 14.273, 7.989], [13.373, 7.591, 10.15], [2.256, 10.973, 8.093], [3.165, 13.809, 4.997], [7.124, 4.133, 3.384], [2.088, 3.022, 3.689], [14.333, 12.257, 5.662], [1.476, 4.004, 7.211]], "Te": [[13.072, 10.522, 8.559], [8.633, 1.414, 5.63], [0.35, 8.175, 6.088], [8.246, 6.358, 7.975], [10.48, 10.298, 9.511], [13.452, 3.082, 1.409], [6.249, 9.244, 2.113], [12.336, 3.155, 5.63], [3.683, 12.466, 1.429], [2.288, 6.16, 10.932], [6.727, 1.052, 0.608], [6.332, 12.574, 9.217], [13.725, 7.078, 0.14]]}}, "run_times": ["melt and quench on a learned NEP in LAMMPS, and an anneal on PET-MAD-S 1.6, 6 runs (100 atoms): 748 to 843 s each on 4 vCPUs (Intel Xeon).", "r²SCAN+rVV10 relaxation in VASP, 6 runs (100 atoms): 609 to 1,824 s each on 16 vCPUs (AMD EPYC, Intel Xeon).", "r²SCAN response to a field in VASP, 4 runs (100 atoms): 1,416 to 2,612 s each on 16 vCPUs (AMD EPYC, Intel Xeon).", "r²SCAN+rVV10 force constants in VASP, 4 runs (100 atoms): 373 to 573 s each on 16 vCPUs (AMD EPYC, Intel Xeon).", "r²SCAN+rVV10 elastic constants in VASP, 6 runs (100 atoms): 935 to 1,528 s each on 16 vCPUs (AMD EPYC, Intel Xeon).", "HSE06 levels in VASP, 4 runs (100 atoms): 181 to 256 s each on 16 vCPUs (AMD EPYC).", "r²SCAN optical spectrum in VASP, 4 runs (100 atoms): 434 to 709 s each on 16 vCPUs (AMD EPYC, Intel Xeon)."]}